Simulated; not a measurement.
{"formula": "CaV2O6", "space_group": "C2/m", "property": "the band gap in LAK, TASK, mTASK or HLE17, semilocal stand-ins for a hybrid", "method": {"name": "a meta-GGA made for gaps, starting from the crystal as relaxed in r²SCAN", "program": "VASP 6.6.1", "settings": {"functional": "LAK"}, "run_in": "LAK", "in_general": "Each meta-GGA is self-consistent on the ground state's structure and magnetic order, without spin–orbit coupling. In our tests against measured gaps, mean errors for s–p semiconductors and wide-gap insulators were: TASK +0.1 and −0.5 eV, mTASK +0.4 and +0.5, LAK −0.2 and −2.4, HLE17 −0.3 and −1.7, and r²SCAN −0.6 and −2.5. All were low for oxides with empty d shells, and TASK averaged −0.7 in oxides and fluorides. VASP gives the levels, and our own scripts find the band edges. Any check in GPAW calls Libxc through a wrapper of our own for LAK and HLE17, and makes some of its PAW files afresh."}, "structure": {"cell": {"a": 10.114, "b": 3.636, "c": 7.131, "beta": 103.5}, "sites": [["Ca", "2a", 0, 0, 0], ["V", "4i", 0.2362, 0, 0.6712], ["O", "4i", 0.0902, 0, 0.7284], ["O", "4i", 0.246, 0, 0.3964], ["O", "4i", 0.3601, 0, 0.874]], "relaxed_in": "r²SCAN", "starting_structure": "a calculated one from the Materials Project"}, "values": {"band_gap_in_LAK_in_eV": 3.3, "excess_of_the_least_direct_gap_over_the_band_gap_in_LAK_in_eV": 0.05}, "notes_on_the_results": {"notes": ["Band gap in LAK, by VASP, on the structure that r²SCAN gave: 3.30 eV, indirect, from the zone-boundary point k = (1, 0, 0) to the zone-boundary point k = (0.5, 0.5, 0). The least direct gap is 3.35 eV, at the zone-boundary point k = (1, 0, 0). Here k is in the reciprocal axes of the conventional cell.", "Band gap in r²SCAN itself, by our DFT code in the ground state: 3.20 eV, indirect, from the zone-boundary point k = (1, 0, 0) to the zone-boundary point k = (0.5, 0.5, 0)."]}, "run_times": {"this_calculation": ["VASP, LAK ground state and band-edge search (9 atoms, 100 k-points): 3.7 min on 16 vCPUs (AMD EPYC)."]}}